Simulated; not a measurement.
{"formula": "Li8CdTl3", "space_group": "Cm", "property": "Bader charges", "method": {"name": "r²SCAN, with Bader's analysis of the density", "program": "our DFT code", "known_error": "In our tests on over 100 crystals, our DFT code's and VASP's mean charges of an element differed by 0.01 e in the median, and by about 0.3 e at most, in perchlorates, where our DFT code's match a calculation with all the electrons."}, "notes": ["Sites are numbered by element in the order of the structure's list, and are given only where an element's atoms differ by 0.05 e or more.", "A Bader charge is not an oxidation state: in a salt it's usually smaller, and in an alloy it also counts how the atoms share the space.", "Our own script averages the atoms' charges, and gives any maximum of the density on a bond between two like atoms of a non-metal or metalloid to those atoms.", "Electrons between the atoms, as in an electride, count as an atom's unless the density has a maximum there.", "The values leave out spin–orbit coupling."], "structure": {"cell": {"a": 9.399, "b": 9.499, "c": 5.554, "beta": 114.87}, "sites": [["Li", "2a", -0.0039, 0, 0.004], ["Li", "2a", 0.1694, 0, 0.6858], ["Li", "2a", 0.5, 0, 1], ["Li", "2a", 0.6688, 0, 0.6901], ["Li", "4b", 0.0815, 0.2514, 0.3439], ["Li", "4b", 0.4111, 0.2488, 0.6609], ["Cd", "2a", 0.3363, 0, 0.3526], ["Tl", "2a", 0.8383, 0, 0.3657], ["Tl", "4b", 0.2424, 0.2466, 0.9882]], "relaxed_in": "r²SCAN", "starting_structure": "a calculated one from the Alexandria database"}, "values": {"mean_charges_e": {"Li": 0.85, "Cd": -1.5, "Tl": -1.76}, "charges_of_unlike_sites_e": {"Tl1": -1.72, "Tl2": -1.79}, "mean_basin_volumes_Å3": {"Li": 4.1, "Cd": 44.9, "Tl": 49.1}}, "ground_state": {"method": "r²SCAN", "program": "our DFT code", "energy_above_hull_meV_per_atom": 11, "magnetic_order": "none"}, "run_times": {"this_property": ["Our DFT code, r²SCAN single point with Bader charges (12 atoms, 441 k-points): 56 s on 16 vCPUs (Intel Xeon)."]}}